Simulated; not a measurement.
{"formula": "Y3Co11B4", "space_group": "P6/mmm", "property": "shifts of the vibrations at Γ with pressure", "method": {"name": "harmonic modes at Γ, from force constants by displacements in r²SCAN, in cells with 2% less and more volume, with the shape and atoms relaxed, in the same magnetic order", "program": "The DFT code, with our own scripts for the modes and their slopes", "known_error": "In our only test on a metal, Sb, the slope was nearly twice the measured one, while in 14 insulators without moments, half of 62 measured slopes, all under 10 cm⁻¹ per GPa, were met within 0.4."}, "notes": ["A Grüneisen parameter is −d ln ν/d ln V, and a slope is that times the frequency over the bulk modulus, both at zero pressure and 0 K.", "In our tests, two codes' Grüneisen parameters differed by up to 0.15 for lines above 170 cm⁻¹, and mostly by up to 0.4 for those from 90 to 150, and none under 90 was compared. For a line near 90 cm⁻¹ that pressure softens fast, they were −5.9 and −4.4.", "In our tests on 20 non-magnetic metals in r²SCAN, 1.5 times the k-points along each axis changed the highest line's Grüneisen parameter by 3% or less in 18, and by 10 and 14% in the other two.", "The k-points can move a metal's low modes far: in our tests a denser mesh raised one by half in one metal, and made a large imaginary one real in another.", "The remaining notes are on the crystal's structure and ground state.", "r²SCAN puts the magnetic metals Cr, Fe and Co too low in energy beside many of their compounds, so one that has been made can seem unstable, most of all where that element is among its competing phases.", "r²SCAN can give a metal moments that are too large, or that the real one lacks, and can choose the wrong order."], "caution": "Some of these results are doubtful; see the notes after them.", "structure": {"cell": {"a": 5.035, "c": 9.671}, "sites": [["Y", "1a", 0, 0, 0], ["Y", "2e", 0, 0, 0.3443], ["Co", "2c", "1/3", "2/3", 0], ["Co", "3g", 0.5, 0, 0.5], ["Co", "6i", 0.5, 0, 0.1996], ["B", "4h", "1/3", "2/3", 0.352]], "relaxed_in": "r²SCAN", "starting_structure": "a calculated one from the Open Quantum Materials Database"}, "values": {"bulk_modulus_GPa": 179, "percent_change_of_axes_for_1_percent_of_volume": {"a": 0.35, "c": 0.31}}, "ground_state": {"method": "r²SCAN", "program": "dft", "energy_above_hull_meV_per_atom": 46, "magnetic_order": "ferromagnetic", "kind_of_order_is_decided_in_this_method": false}, "notes_on_the_results": {"notes": ["If it's really a metal, free electrons largely hide the infrared lines.", "Its harmonic spectrum, by frozen waves, isn't settled, since shifts of the atoms by about 0.003 Å changed the energy or the moments by more than harmonic forces allow. So its stability isn't known, and the same may have spoilt the numbers here.", "The remaining notes are on the crystal's structure and ground state.", "The magnetic order is undecided, since the lowest states are too close to rank with confidence."]}, "run_times": {"this_property": ["r²SCAN relaxation in a fixed cell, 5 runs (18 atoms, 500 k-points, spin-polarised): from 80 s (3 steps) to 2.2 min (4 steps) on 16 vCPUs (AMD EPYC), summing to 8.7 min.", "r²SCAN finite-difference Γ-point phonons with their ground state, with its SCF unconverged, 2 runs (18 atoms, 500 k-points, spin-polarised): 14 min each on 16 vCPUs (AMD EPYC).", "r²SCAN finite-difference Γ-point phonons with their ground state, 3 runs (18 atoms, 500 k-points, spin-polarised): 44 to 45 min each on 16 vCPUs (AMD EPYC), summing to 2.2 h.", "Together these used 45 vCPU-hours."]}}